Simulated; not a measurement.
{"material": "amorphous Si₃₆Zn₃₄B₃₀ oxide", "family": "silicate glasses and oxynitrides", "design": {"base": "Zn", "second": "B", "second_percent": 30, "third": "Si", "third_percent": 36, "fourth": null, "fourth_percent": 0, "nitrogen": 0}, "nominal_atomic_percent": {"B": 11.95, "O": 60.16, "Si": 14.34, "Zn": 13.55}, "method": "One cell of this glass, which learned potentials quenched from the melt and DFT then relaxed. One cell's values scatter about the glass's. Springs kept the hot anions from pairing. So fast a quench leaves more disorder than a real glass has, and the composition may really crystallise or unmix. VASP then calculated the cells in r²SCAN+rVV10 at one k-point, without spin. A cell counts as relaxed if no force is over 0.15 eV/Å. A learned potential proposes how the ions follow a strain or a field, and directions in which it slides are pinned. That can leave one cell's modulus a fifth too high. The moduli are Voigt's averages, an upper bound. Neighbours are counted within 1.32 times the cation's usual distance to its three nearest anions, and their means are over the cations. The mean bond length averages each kind of bond's median. The formation energy is from the elements' crystals and molecules, whose runs had their own cutoff and k-meshes, with no correction. The electrons' responses are plain r²SCAN's. The spectrum is of independent electrons on a finer mesh, with the empty bands raised by HSE06's shift. Tauc's line is fitted where α is 30,000 to 200,000 per cm, and no gap is given where it ends well below the cells' lowest transitions. The index is at 633 nm, from ε∞ in a finite field, with that spectrum's dispersion.", "check_against_measurements": {"summary": "Against measurements on dense films and bulk glasses of oxides and oxynitrides, this method's mean error, and its root-mean-square error in a change, were: density 1% low and 5% (45 cases); Young's modulus 18% low and 21% (29 cases); index 1% high and 3% (34 cases); dielectric constant κ 3% low and 37% (76 cases); Tauc gap 13% low and 23% (31 cases, and 1 with no value). Over amorphous materials of all sorts, they were 1% high and 2% for 50 bond lengths, and 1% high and 13% for 53 coordination numbers. No formation energy or thermal conductivity was compared.", "properties": {"density": {"bar": "met", "least_change_taken_as_resolved": "12%"}, "Young's modulus": {"bar": "missed, with an error in a change of 21% (23% among films), against a bar of 11% and 64% for predicting no change", "least_change_taken_as_resolved": "26%"}, "refractive index": {"bar": "missed, with an error in a change of 4.1% among films, against a bar of 3.5% and 19% for predicting no change", "least_change_taken_as_resolved": "7%"}, "dielectric constant κ": {"bar": "missed, with an error in a change of 37% (45% among films), against a bar of 15% and 90% for predicting no change", "least_change_taken_as_resolved": "57%"}, "Tauc gap": {"bar": "missed, with an error in a change of 23%, against a bar of 9% and 39% for predicting no change", "least_change_taken_as_resolved": "26%"}, "mean bond length": {"bar": "missed, with an error in a change of 2.7% among films, against a bar of 2% and 22% for predicting no change", "least_change_taken_as_resolved": "4%"}, "mean coordination number": {"bar": "missed, with an error in a change of 13% (15% among films), against a bar of 10% and 69% for predicting no change", "least_change_taken_as_resolved": "17%"}}}, "atoms_in_the_cell": {"B": 12, "O": 62, "Si": 15, "Zn": 14}, "density_g_per_cm3": 3.081, "youngs_modulus_gpa": 60.602, "mean_coordination": 3.78, "mean_bond_length_angstrom": 1.702, "formation_energy_ev_per_atom": -2.434, "static_dielectric_constant": 6.377, "refractive_index": 1.599, "tauc_gap_ev": 4.75, "bulk_modulus_gpa": 39.697, "shear_modulus_gpa": 24.327, "electronic_dielectric_constant": 2.519, "hse06_gap_between_levels_at_gamma_ev": 4.763, "failures": [], "structure_from_the_learned_potential": {"cubic_cell_side_angstrom": 11.02, "positions_angstrom": {"B": [[9.314, 0.749, 5.538], [6.845, 4.146, 0.632], [6.269, 10.631, 2.311], [4.655, 7.439, 4.927], [4.556, 5.249, 8.034], [8.332, 2.307, 3.754], [10.26, 2.878, 6.433], [10.128, 0.371, 10.357], [4.593, 8.532, 9.908], [9.135, 3.552, 1.812], [8.579, 7.792, 10.762], [7.397, 9.952, 0.105]], "O": [[7.464, 10.425, 9.86], [7.892, 8.742, 0.498], [3.85, 2.289, 7.606], [8.22, 5.982, 7.449], [10.304, 10.313, 0.18], [2.243, 10.97, 0.262], [3.43, 8.572, 10.685], [8.917, 10.459, 6.21], [1.199, 8.576, 0.583], [6.579, 9.586, 3.103], [5.984, 7.531, 4.497], [10.094, 4.433, 1.457], [8.022, 7.091, 9.766], [5.453, 0.627, 2.762], [6.676, 5.488, 0.609], [2.19, 2.001, 9.669], [10.273, 8.902, 2.366], [4.81, 10.982, 6.348], [1.446, 1.362, 7.265], [3.836, 6.531, 4.242], [1.477, 9.502, 9.125], [0.49, 9.464, 6.636], [7.485, 3.708, 6.435], [8.171, 7.405, 3.069], [5.557, 4.649, 8.433], [4.524, 1.039, 10.626], [7.25, 3.176, 3.843], [7.169, 8.522, 7.614], [5.853, 3.302, 0.186], [3.051, 2.416, 1.153], [9.988, 0.193, 9.0], [8.0, 3.504, 1.02], [1.445, 5.513, 1.157], [5.695, 7.431, 1.878], [10.651, 6.406, 3.087], [6.167, 1.433, 8.172], [9.623, 8.234, 8.083], [4.104, 4.118, 2.938], [9.934, 3.949, 7.271], [1.038, 4.217, 3.327], [3.529, 5.905, 7.684], [0.224, 3.033, 5.535], [10.099, 1.6, 10.925], [1.031, 6.11, 6.637], [2.956, 4.171, 5.232], [8.019, 3.764, 9.03], [9.897, 7.633, 0.068], [6.725, 10.763, 1.014], [1.848, 3.969, 8.097], [4.758, 9.439, 8.926], [8.393, 1.227, 4.556], [3.984, 5.861, 0.365], [5.545, 4.781, 5.063], [9.288, 2.657, 2.834], [5.497, 7.572, 10.255], [10.596, 0.153, 4.874], [5.531, 2.213, 5.597], [9.568, 1.714, 6.559], [1.453, 6.524, 9.116], [4.22, 8.146, 5.947], [2.681, 1.174, 4.169], [9.955, 8.352, 4.816]], "Si": [[0.312, 5.159, 2.25], [1.873, 5.574, 7.877], [9.738, 7.726, 3.34], [2.966, 1.364, 10.926], [6.635, 7.95, 3.101], [2.316, 2.414, 8.106], [4.073, 4.936, 4.362], [6.469, 3.491, 5.226], [8.401, 4.394, 7.559], [10.296, 9.708, 5.625], [5.431, 6.56, 0.535], [5.079, 1.43, 6.962], [8.219, 7.433, 8.169], [2.091, 9.526, 10.584], [10.628, 8.888, 0.809]], "Zn": [[5.394, 9.083, 7.037], [8.576, 10.057, 8.169], [2.193, 6.729, 10.897], [3.131, 4.408, 1.283], [5.668, 0.033, 9.483], [2.53, 2.913, 3.505], [0.514, 7.937, 7.93], [6.147, 3.009, 9.299], [1.078, 4.774, 5.247], [5.122, 1.925, 1.357], [0.625, 10.852, 8.043], [9.207, 2.753, 9.931], [4.426, 0.525, 4.459], [1.164, 1.273, 5.28]]}}, "structure_relaxed_by_dft": {"cubic_cell_side_angstrom": 10.983, "positions_angstrom": {"B": [[9.249, 0.717, 5.506], [6.831, 4.132, 0.619], [6.276, 10.61, 2.319], [4.562, 7.412, 4.92], [4.555, 5.283, 8.008], [8.295, 2.279, 3.734], [10.216, 2.838, 6.407], [10.112, 0.394, 10.338], [4.58, 8.521, 9.878], [9.118, 3.503, 1.787], [8.547, 7.744, 10.715], [7.397, 9.931, 0.106]], "O": [[7.468, 10.421, 9.828], [7.853, 8.7, 0.479], [3.868, 2.287, 7.61], [8.236, 5.976, 7.382], [10.25, 10.276, 0.179], [2.22, 10.946, 0.306], [3.428, 8.556, 10.679], [8.867, 10.39, 6.187], [1.189, 8.549, 0.612], [6.565, 9.55, 3.102], [5.898, 7.509, 4.491], [10.083, 4.378, 1.426], [8.005, 7.04, 9.711], [5.458, 0.643, 2.771], [6.677, 5.478, 0.607], [2.179, 1.986, 9.635], [10.197, 8.867, 2.374], [4.804, 10.941, 6.336], [1.448, 1.386, 7.215], [3.762, 6.477, 4.244], [1.479, 9.483, 9.122], [0.502, 9.439, 6.622], [7.469, 3.693, 6.434], [8.112, 7.349, 3.093], [5.547, 4.681, 8.428], [4.504, 1.035, 10.616], [7.242, 3.187, 3.835], [7.106, 8.485, 7.578], [5.825, 3.298, 0.178], [3.017, 2.425, 1.168], [9.988, 0.234, 8.976], [7.984, 3.474, 0.989], [1.444, 5.504, 1.127], [5.653, 7.414, 1.87], [10.593, 6.357, 3.06], [6.187, 1.43, 8.143], [9.58, 8.244, 8.063], [4.121, 4.09, 2.925], [9.922, 3.899, 7.277], [1.068, 4.192, 3.282], [3.524, 5.923, 7.64], [0.184, 3.001, 5.471], [10.101, 1.621, 10.922], [1.027, 6.083, 6.57], [2.951, 4.091, 5.225], [8.009, 3.796, 9.028], [9.864, 7.59, 0.079], [6.745, 10.752, 1.026], [1.869, 3.975, 8.08], [4.722, 9.436, 8.9], [8.328, 1.185, 4.522], [3.988, 5.83, 0.32], [5.524, 4.783, 5.075], [9.253, 2.608, 2.808], [5.49, 7.558, 10.207], [10.546, 0.124, 4.839], [5.52, 2.211, 5.574], [9.508, 1.682, 6.528], [1.444, 6.518, 9.066], [4.119, 8.138, 5.929], [2.67, 1.125, 4.122], [9.926, 8.285, 4.821]], "Si": [[0.317, 5.132, 2.22], [1.872, 5.573, 7.819], [9.683, 7.674, 3.343], [2.944, 1.369, 10.91], [6.584, 7.915, 3.109], [2.323, 2.418, 8.076], [4.05, 4.887, 4.361], [6.457, 3.495, 5.219], [8.396, 4.391, 7.542], [10.262, 9.653, 5.61], [5.427, 6.542, 0.52], [5.085, 1.427, 6.943], [8.183, 7.419, 8.12], [2.083, 9.505, 10.589], [10.577, 8.86, 0.822]], "Zn": [[5.342, 9.048, 7.004], [8.552, 10.073, 8.149], [2.194, 6.716, 10.844], [3.133, 4.416, 1.284], [5.661, 0.05, 9.463], [2.518, 2.848, 3.417], [0.512, 7.945, 7.948], [6.134, 3.016, 9.253], [1.081, 4.721, 5.21], [5.123, 1.937, 1.372], [0.658, 10.837, 8.019], [9.225, 2.808, 9.933], [4.415, 0.508, 4.454], [1.149, 1.252, 5.225]]}}, "run_times": ["melt and quench on the learned potential PET-MAD-S 1.6 (with VASP's single points, to correct its pressure), 6 runs (98 to 103 atoms): 7,804 to 8,849 s each on 4 vCPUs (AMD EPYC).", "r²SCAN+rVV10 relaxation in VASP, 6 runs (98 to 103 atoms): 609 to 1,751 s each on 16 vCPUs (AMD EPYC, Intel Xeon).", "r²SCAN response to a field in VASP, 4 runs (98 to 103 atoms): 1,272 to 2,827 s each on 16 vCPUs (AMD EPYC, Intel Xeon).", "r²SCAN+rVV10 force constants in VASP, 4 runs (98 to 103 atoms): 897 to 1,643 s each on 16 vCPUs (AMD EPYC, Intel Xeon).", "r²SCAN+rVV10 elastic constants in VASP, 6 runs (98 to 103 atoms): 1,740 to 2,563 s each on 16 vCPUs (AMD EPYC, Intel Xeon).", "HSE06 levels in VASP, 4 runs (98 to 103 atoms): 156 to 197 s each on 16 vCPUs (AMD EPYC, Intel Xeon).", "r²SCAN optical spectrum in VASP, 4 runs (98 to 103 atoms): 598 to 772 s each on 16 vCPUs (AMD EPYC, Intel Xeon).", "r²SCAN response to a field in VASP (again, by damped steps, as the Born charges had missed their sum rule) (103 atoms): 2,158 s on 16 vCPUs (AMD EPYC)."]}